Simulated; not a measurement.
{"formula": "SrZnSi", "space_group": "P6_3/mmc", "property": "surface energy and work function", "of": {"face": "(1 0 -1 1)", "termination": "half a plane of Sr, with Zn at 0.29 Å beneath it as cut"}, "method": {"name": "r²SCAN on a slab", "program": "dft", "known_error": "In our r²SCAN tests, work functions were 0.2 eV too low on average and up to 0.7 (37 faces of 16 crystals), and five elements' mean surface energies within 21% of measurement; compounds' are untested."}, "notes": ["Those differ slightly, which adds to the error of any difference between the runs, and can by itself fail a check.", "The surface stress is rough: in our test on one face of a metal, it went from 0.8 to 1.9 N/m with the mesh and the thickness.", "The cut leaves half of one plane on each side, and a face that ends in a whole plane can have very different values.", "The cut breaks 16.8 Sr–Zn (3.35 Å), 12.0 Sr–Si (3.35 Å) and 4.8 Zn–Si (2.47 Å) bonds per nm², for the two new faces together.", "The slab is bare and stoichiometric. A learned potential (PET-OMat) chose its cut and starting positions, from which r²SCAN relaxed it. A reconstruction may have been missed, and no other thickness was tried."], "caution": "The crystal's structure or ground state is in some doubt; see the notes after the results.", "values": {"surface_energy_J_per_m2": 1.01, "work_function_eV": 2.96, "tensile_surface_stress_averaged_over_directions_N_per_m": 0.1, "outer_atoms_move_out_from_slab_middle_A": {"Sr": -0.21}}, "structure": {"cell": {"a": 4.274, "c": 9.037}, "sites": [["Sr", "2a", 0, 0, 0], ["Zn", "2c", "1/3", "2/3", 0.25], ["Si", "2d", "1/3", "2/3", 0.75]], "relaxed_in": "r²SCAN", "starting_structure": "a calculated one from the Materials Project", "slab": {"atoms": 60, "thickness_A": 17.1, "surface_cell": {"a": 4.27, "b": 19.53, "gamma": 90.0}}}, "ground_state": {"method": "r²SCAN", "program": "dft", "energy_above_hull_meV_per_atom": 0, "magnetic_order": "none"}, "notes_on_the_results": {"notes": ["Another cut of this face gives 1.03 J/m², as the mean of its two sides.", "The remaining notes are on the crystal's structure and ground state.", "Learned potentials relaxed some other structures of this formula and put them higher, and DFT didn't calculate them, so one may still be lower."]}, "run_times": {"this_property": ["The learned potential PET-OMat, first guess at the structure, which DFT may not use (6 atoms): 8 s on 4 vCPUs (Intel Xeon).", "The learned potential PET-OMat, screening and relaxations of candidate slabs, 3 runs (at most 112 atoms): from 33 s (1 face) to 3.8 min (13 faces) on 16 vCPUs (Intel Xeon), summing to 4.9 min.", "r²SCAN relaxation in a fixed cell, 4 runs (cell with vacuum): from 27 s (24 atoms, 45 k-points, 4 steps) to 1.8 min (60 atoms, 18 k-points, 5 steps) on 16 vCPUs (AMD EPYC), summing to 5.1 min.", "r²SCAN single point, 5 runs: from 25 s (12 atoms, 832 k-points) to 2.3 min (30 atoms, 78 k-points, cell with vacuum) on 16 vCPUs (AMD EPYC), summing to 5.6 min.", "r²SCAN single point, 2 runs (6 atoms): 67 s (1,495 k-points) and 69 s (1,482 k-points) on 4 vCPUs (AMD EPYC).", "r²SCAN single point (24 atoms, 104 k-points, cell with vacuum): 47 s on 16 vCPUs (AMD EPYC).", "Together these used 4.5 vCPU-hours.", "These runs were for 4 cuts of its faces together."]}}